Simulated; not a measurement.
{"subject": "Diffusion of Ni in place of Al, with one Al vacancy, along the Σ3 (111)[1-10] symmetric tilt boundary of IrAl (CsCl type)", "series": ["Vacancies, alone or with a guest, diffusing along the Σ3 (111)[1-10] symmetric tilt boundary of IrAl (CsCl type), in which the moving element changes", "Diffusion of Ni in place of Al, with one Al vacancy, along grain boundaries of IrAl (CsCl type), in which the boundary changes"], "method": "Plane-wave PAW r²SCAN, at a cutoff of 570 eV, with no spin–orbit coupling, zero-point energy, tunnelling or entropy. The periodic cell has 128 sites and one defect, 8.5 Å from its images. Its size is fixed, as are the atoms at its second boundary, 14.5 Å away. The perfect crystal's cell has 128 sites, and meshes that are about as dense. The perfect crystal's lowest form was also relaxed in r²SCAN in a cell of 432 sites. That changes its lowest energy by -0.22 eV in r²SCAN, and the segregation energies count from there. PBEsol and RPBE take r²SCAN's change. The perfect crystal's barriers are still the smaller cell's. A learned potential proposed the defect's forms and the hops between them, some of several atoms at once, within about 4.5 Å of the boundary. An optimiser of ours then relaxed on r²SCAN's forces the forms that might be lowest, and the forms and saddles of the lowest routes, aiming at 0.03 eV/Å, on 6 k-points and with a Gaussian smearing of 0.25 eV. Hops in which atoms pass from site to site in a ring round the cell, or that take an antisite about half its width from the rest of the defect, were left out. Each relaxed hop was traced from end to end, in steps that move no atom by more than about 1 Å, so a short one may have no points but its ends and its top. No frequencies were calculated. Each energy is a single point on 32 k-points, with a search for lower electronic states, extrapolated from a smearing of 0.15 eV. There the program solves a few k-points and interpolates to the rest, and the search's trials take a coarser mesh. The other methods are such single points on r²SCAN's deciding structures, on 32 k-points, scaled to their own volume of IrAl: PBEsol (360 eV, lengths × 0.9984) and RPBE (360 eV, lengths × 1.0128). Lengths, charges and moments are r²SCAN's. A route is a chain of hops that carries Ni on without end, at least partly along the named direction, and its migration barrier is its highest point over that defect's lowest form. A guest and its vacancy or extra atom travel together, within about half the cell's width, so routes on which they part are left out. Of the host's atoms only Al was sent from site to site, so forms and routes with antisites weren't sought, though any that turned up count. They could raise or lower the barrier. Each migration barrier counts from the lowest state in its own cell, so where the boundary binds the mover it can have a higher one than the crystal and still carry more.", "known_errors": "In random cases without a gap, a second search, twice as hard and on another potential, changed the easiest direction's value by 0.03 eV on average (2% of the mean value), and by over 0.1 eV in 4 of 32, and the other direction's by 0.02 eV on average (1% of the mean value), and by over 0.1 eV in 3 of 32. In tests, mostly of metals' grain boundaries, a new search in a cell of about twice the area changed the easiest direction's value by 0.15 eV on average (8% of the mean value), and by over 0.1 eV in 7 of 12, and the other direction's by 0.13 eV on average (6% of the mean value), and by over 0.1 eV in 3 of 11. One ordered boundary or interface at 0 K isn't a real one, which is more disordered and has many routes. Perfect IrAl is barely stable against vacancies, and in r²SCAN slightly unstable. ", "lab_check": "Too few measurements could be compared to pass or fail our migration barriers in conducting compounds. The mean error of r²SCAN was 1.56 eV for 3 loosely measured activation energies of guests in films of TiN (205% of their size, with all of ours too high). Such measurements disagree widely, and a film may have open gaps between its grains.", "clean_boundary": {"method": "r²SCAN", "crystal": "CsCl type", "sigma": 3, "disorientation_deg": 60.0, "energy_J_m2": 1.556, "excess_volume_A": 0.63, "work_of_separation_J_m2": 3.53, "roomiest_hole_radius_A": 2.11, "roomiest_hole_radius_in_the_bulk_A": 1.67, "repeat_in_coincidence_cells": 1, "found_by": "A search of 949 trials on interatomic potentials, ranked by the learned PET-MAD, varied the grains' slide, the boundary's number of atoms and its repeat, at the crystal's composition. r²SCAN relaxed the lowest candidates, and this is the lowest of those that ended soundly, or the simplest that ties with it."}, "in_the_perfect_crystal": [{"defect": "Ni in place of Al, with one Al vacancy", "searched": {"PET-MAD": {"starts": 20, "forms": 5, "paths": 5}, "r²SCAN": {"forms": 5, "paths": 2}}, "forms": [{"form": "A", "Ni": {"neighbours_A": {"Ir": [2.6, 2.6, 2.6, 2.61, 2.61, 2.61, 2.61, 2.61], "Al": [2.95, 2.95, 2.95, 2.96, 2.97, 2.98]}, "next_atom_beyond_those_A": 4.22, "Voronoi_volume_A3": 13.4, "from_the_nearest_Al_site_A": 0.0, "Bader_charge_e": 0.33, "moment_muB": 0.88}, "emptiest_Al_site_before_it_was_emptied": {"neighbours_A": {"Ir": [2.59, 2.59, 2.59, 2.59, 2.59, 2.59, 2.59, 2.59], "Al": [2.99, 2.99, 2.99, 2.99, 2.99, 2.99]}, "next_atom_beyond_those_A": 4.23, "Voronoi_volume_A3": 13.4}, "nearest_atom_to_that_site_now_A": 2.59, "Ni_to_that_A": 6.69, "over_the_lowest_form_eV": {"r²SCAN": 0.0}}, {"form": "B", "Ni": {"neighbours_A": {"Ir": [2.58, 2.6, 2.61, 2.61, 2.61, 2.61, 2.62, 2.63], "Al": [2.94, 2.94, 2.94, 2.97, 2.97, 2.97]}, "next_atom_beyond_those_A": 4.21, "Voronoi_volume_A3": 13.5, "from_the_nearest_Al_site_A": 0.03, "Bader_charge_e": 0.34, "moment_muB": 0.89}, "emptiest_Al_site_before_it_was_emptied": {"neighbours_A": {"Ir": [2.59, 2.59, 2.59, 2.59, 2.59, 2.59, 2.59, 2.59], "Al": [2.99, 2.99, 2.99, 2.99, 2.99, 2.99]}, "next_atom_beyond_those_A": 4.23, "Voronoi_volume_A3": 13.4}, "nearest_atom_to_that_site_now_A": 2.58, "Ni_to_that_A": 5.16, "over_the_lowest_form_eV": {"r²SCAN": 0.07}}, {"form": "C", "Ni": {"neighbours_A": {"Ir": [2.59, 2.6, 2.6, 2.6, 2.6, 2.6, 2.6, 2.6], "Al": [2.95, 2.95, 2.95, 2.96, 3.03, 3.03]}, "next_atom_beyond_those_A": 4.22, "Voronoi_volume_A3": 13.4, "from_the_nearest_Al_site_A": 0.0, "Bader_charge_e": 0.33, "moment_muB": 0.9}, "emptiest_Al_site_before_it_was_emptied": {"neighbours_A": {"Ir": [2.59, 2.59, 2.59, 2.59, 2.59, 2.59, 2.59, 2.59], "Al": [2.99, 2.99, 2.99, 2.99, 2.99, 2.99]}, "next_atom_beyond_those_A": 4.23, "Voronoi_volume_A3": 13.4}, "nearest_atom_to_that_site_now_A": 2.59, "Ni_to_that_A": 5.99, "over_the_lowest_form_eV": {"r²SCAN": 0.07}}, {"form": "D", "Ni": {"neighbours_A": {"Ir": [2.57, 2.57, 2.57, 2.57, 2.62, 2.62, 2.62, 2.63], "Al": [2.94, 2.94, 2.94, 2.94, 3.0]}, "next_atom_beyond_those_A": 4.16, "Voronoi_volume_A3": 13.6, "from_the_nearest_Al_site_A": 0.03, "Bader_charge_e": 0.34, "moment_muB": 0.94}, "emptiest_Al_site_before_it_was_emptied": {"neighbours_A": {"Ir": [2.59, 2.59, 2.59, 2.59, 2.59, 2.59, 2.59, 2.59], "Al": [2.99, 2.99, 2.99, 2.99, 2.99, 2.99]}, "next_atom_beyond_those_A": 4.23, "Voronoi_volume_A3": 13.4}, "nearest_atom_to_that_site_now_A": 2.58, "Ni_to_that_A": 2.96, "over_the_lowest_form_eV": {"r²SCAN": 0.25}}], "main_hops": [{"hop": 1, "between_forms": ["D", "D"], "atoms_that_move_A": [["Ni", 2.93]], "Ni_at_the_top": {"neighbours_A": {"Ir": [2.33, 2.33, 2.33, 2.33]}, "next_atom_beyond_those_A": 3.28, "Voronoi_volume_A3": 17.4, "Bader_charge_e": 0.31, "moment_muB": 0.95}, "top_over_its_two_ends_eV": {"r²SCAN": [2.56, 2.56]}, "top_over_the_lowest_form_eV": {"r²SCAN": 2.8}}], "lowest_route_in_any_direction": {"hops_in_a_repeat": 5, "repeat_A": 2.99, "highest_hop": 1, "migration_barrier_eV": {"r²SCAN": 2.8, "PBEsol": 3.02, "RPBE": 2.7}}}], "at_the_boundary": [{"defect": "Ni in place of Al, with one Al vacancy", "searched": {"PET-MAD": {"starts": 47, "forms": 34, "paths": 81}, "r²SCAN": {"forms": 14, "paths": 5, "further_tops_looked_at": 2}}, "forms": [{"form": "A", "Ni": {"height_A": 0.24, "neighbours_A": {"Al": [2.4, 2.53, 2.54, 2.54], "Ir": [2.66, 2.67, 2.67, 2.83, 2.83, 2.84]}, "next_atom_beyond_those_A": 3.62, "Voronoi_volume_A3": 15.0, "from_the_nearest_Al_site_A": 1.72, "Bader_charge_e": -0.56, "moment_muB": -0.0}, "emptiest_Al_site_before_it_was_emptied": {"height_A": 3.79, "neighbours_A": {"Ir": [2.5, 2.58, 2.58, 2.58, 2.59, 2.6, 2.6, 2.6], "Al": [2.98, 2.98, 2.98, 3.05, 3.05, 3.05]}, "next_atom_beyond_those_A": 4.22, "Voronoi_volume_A3": 13.3}, "nearest_atom_to_that_site_now_A": 2.37, "Ni_to_that_A": 6.33, "over_the_lowest_form_eV": {"r²SCAN": 0.0}}, {"form": "B", "Ni": {"height_A": 0.0, "neighbours_A": {"Ir": [2.72, 2.72, 2.73, 2.73, 2.77, 2.77, 2.92, 2.92], "Al": [3.05, 3.05, 3.08, 3.08, 3.16, 3.17]}, "next_atom_beyond_those_A": 4.1, "Voronoi_volume_A3": 16.8, "from_the_nearest_Al_site_A": 0.06, "Bader_charge_e": 0.38, "moment_muB": 0.95}, "emptiest_Al_site_before_it_was_emptied": {"height_A": 0.0, "neighbours_A": {"Ir": [2.76, 2.76, 2.76, 2.76, 2.76, 2.76, 2.97, 2.97], "Al": [3.13, 3.13, 3.13, 3.13, 3.13, 3.13]}, "next_atom_beyond_those_A": 4.23, "Voronoi_volume_A3": 17.4}, "nearest_atom_to_that_site_now_A": 2.78, "Ni_to_that_A": 4.21, "over_the_lowest_form_eV": {"r²SCAN": 0.23}}, {"form": "C", "Ni": {"height_A": 0.05, "neighbours_A": {"Ir": [2.74, 2.74, 2.74, 2.76, 2.76, 2.8, 2.85, 2.97], "Al": [3.1, 3.1, 3.12, 3.13, 3.13]}, "next_atom_beyond_those_A": 4.21, "Voronoi_volume_A3": 17.7, "from_the_nearest_Al_site_A": 0.05, "Bader_charge_e": 0.4, "moment_muB": 1.04}, "emptiest_Al_site_before_it_was_emptied": {"height_A": 1.96, "neighbours_A": {"Ir": [2.53, 2.53, 2.53, 2.65, 2.65, 2.65, 2.7], "Al": [3.05, 3.05, 3.05, 3.13, 3.13, 3.13]}, "next_atom_beyond_those_A": 3.92, "Voronoi_volume_A3": 15.2}, "nearest_atom_to_that_site_now_A": 2.59, "Ni_to_that_A": 3.09, "over_the_lowest_form_eV": {"r²SCAN": 0.38}}, {"form": "D", "Ni": {"height_A": 0.33, "neighbours_A": {"Al": [2.39, 2.53, 2.53], "Ir": [2.6, 2.6, 2.72, 2.84, 2.84, 2.94]}, "next_atom_beyond_those_A": 3.52, "Voronoi_volume_A3": 17.1, "from_the_nearest_Al_site_A": 1.63, "Bader_charge_e": -0.32, "moment_muB": 0.0}, "emptiest_Al_site_before_it_was_emptied": {"height_A": 0.0, "neighbours_A": {"Ir": [2.76, 2.76, 2.76, 2.76, 2.76, 2.76, 2.97, 2.97], "Al": [3.13, 3.13, 3.13, 3.13, 3.13, 3.13]}, "next_atom_beyond_those_A": 4.23, "Voronoi_volume_A3": 17.4}, "nearest_atom_to_that_site_now_A": 2.4, "Ni_to_that_A": 2.4, "over_the_lowest_form_eV": {"r²SCAN": 0.38}}, {"form": "E", "Ni": {"height_A": 0.12, "neighbours_A": {"Ir": [2.68, 2.68, 2.69, 2.81, 2.81, 2.82, 2.83, 3.02], "Al": [3.05, 3.06, 3.06, 3.16, 3.16, 3.16]}, "next_atom_beyond_those_A": 4.22, "Voronoi_volume_A3": 17.0, "from_the_nearest_Al_site_A": 0.12, "Bader_charge_e": 0.48, "moment_muB": 1.16}, "emptiest_Al_site_before_it_was_emptied": {"height_A": 1.96, "neighbours_A": {"Ir": [2.53, 2.53, 2.53, 2.65, 2.65, 2.65, 2.7], "Al": [3.05, 3.05, 3.05, 3.13, 3.13, 3.13]}, "next_atom_beyond_those_A": 3.92, "Voronoi_volume_A3": 15.2}, "nearest_atom_to_that_site_now_A": 2.55, "Ni_to_that_A": 5.22, "over_the_lowest_form_eV": {"r²SCAN": 0.59}}], "main_hops": [{"hop": 1, "between_forms": ["C", "D"], "atoms_that_move_A": [["Ni", 2.38]], "Ni_at_the_top": {"height_A": 0.27, "neighbours_A": {"Ir": [2.43, 2.44, 2.61, 2.61, 2.97], "Al": [2.5, 3.08, 3.08]}, "next_atom_beyond_those_A": 3.51, "Voronoi_volume_A3": 19.2, "Bader_charge_e": 0.21, "moment_muB": 0.96}, "top_over_its_two_ends_eV": {"r²SCAN": [0.55, 0.55]}, "top_over_the_lowest_form_eV": {"r²SCAN": 0.93}}, {"hop": 2, "between_forms": ["E", "B"], "atoms_that_move_A": [["Al", 3.04]], "Al_at_the_top": {"height_A": 0.57, "neighbours_A": {"Ir": [2.41, 2.41]}, "next_atom_beyond_those_A": 2.76, "Voronoi_volume_A3": 19.9, "Bader_charge_e": 2.03, "moment_muB": 0.0}, "top_over_its_two_ends_eV": {"r²SCAN": [0.62, 0.99]}, "top_over_the_lowest_form_eV": {"r²SCAN": 1.21}}], "lowest_route_along_[1-10]": {"hops_in_a_repeat": 10, "repeat_A": {"[1-10]": 2.12, "[11-2]": 3.67}, "highest_hop": 2, "migration_barrier_eV": {"r²SCAN": 1.21, "PBEsol": 1.27, "RPBE": 1.11}}, "lowest_route_along_[11-2]": {"hops_in_a_repeat": 10, "repeat_A": {"[1-10]": 2.12, "[11-2]": 3.67}, "highest_hop": 2, "migration_barrier_eV": {"r²SCAN": 1.21, "PBEsol": 1.27, "RPBE": 1.11}}}], "result": {"in the perfect crystal": {"migration_barrier_eV": {"r²SCAN": 2.8, "PBEsol": 3.02, "RPBE": 2.7}}, "easiest_top_over_the_lowest_state_in_the_perfect_crystal_eV": {"r²SCAN": 3.57, "PBEsol": 3.53, "RPBE": 3.15}, "with_the_segregation_energy_counted": {"about": "That difference plus the segregation energy is the change in the activation energy of the flux that this defect carries, while it's dilute and in equilibrium with the perfect crystal. A strongly bound one soon fills its sites, and then gains less. Another defect may carry more."}, "log10_rates": {"about": "The common logarithm of (kT/h) exp(−E/kT), per second, with that migration barrier as E. The prefactor is assumed, and entropies and correlation are left out, so it may be off by a few powers of ten. It's for a defect that is already there.", "at_100_C": {"easiest direction": {"r²SCAN": -3.5, "PBEsol": -4.3, "RPBE": -2.1, "spread": 2.2}, "perfect crystal": {"r²SCAN": -24.9, "PBEsol": -27.9, "RPBE": -23.6, "spread": 4.3}}, "at_400_C": {"easiest direction": {"r²SCAN": 4.1, "PBEsol": 3.6, "RPBE": 4.8, "spread": 1.2}, "perfect crystal": {"r²SCAN": -7.8, "PBEsol": -9.5, "RPBE": -7.1, "spread": 2.4}}}}, "structures": {"of": "Ni in place of Al, with one Al vacancy, at the boundary, relaxed in r²SCAN", "cell_A": [[8.4672, 0.0, 0.0], [4.2336, 7.3328, 0.0], [0.0, 0.0, 28.9184]], "boundary_at_z_A": 14.46, "symbols": "Ir Ir Ir Ir Ir Ir Ir Ir Al Al Al Al Al Al Al Al Al Al Al Al Ir Ir Ir Ir Ir Ir Ir Ir Ir Ir Ir Ir Ir Ir Ir Ir Ir Ir Ir Ir Ir Ir Ir Ir Ir Ir Ir Ir Ir Ir Ir Ir Ir Ir Ir Ir Ir Ir Ir Ir Ir Ir Ir Ir Ir Ir Ir Ir Ir Ir Ir Ir Ir Ir Ir Ir Al Al Al Al Al Al Al Al Al Al Al Al Al Al Al Al Al Al Al Al Al Al Al Al Al Al Al Al Al Al Al Al Al Al Al Al Al Al Al Al Al Al Al Al Al Al Al Al Al Al Ni", "lowest_form_A": [[3.18, 3.06, 1.29], [3.18, 3.06, 27.63], [5.29, 6.72, 1.29], [5.29, 6.72, 27.63], [7.41, 3.06, 1.29], [7.41, 3.06, 27.63], [9.53, 6.72, 1.29], [9.53, 6.72, 27.63], [3.18, 0.61, 0.0], [1.06, 1.83, 1.96], [1.06, 1.83, 26.96], [5.29, 4.28, 0.0], [3.18, 5.5, 1.96], [3.18, 5.5, 26.96], [7.41, 0.61, 0.0], [5.29, 1.83, 1.96], [5.29, 1.83, 26.96], [9.53, 4.28, 0.0], [7.41, 5.5, 1.96], [7.41, 5.5, 26.96], [3.17, 0.61, 2.98], [1.06, 1.83, 4.68], [3.17, 3.06, 6.39], [3.18, 0.61, 8.09], [1.06, 1.84, 9.82], [3.17, 3.05, 11.53], [3.18, 0.61, 13.18], [3.15, 0.64, 15.72], [3.19, 3.07, 17.42], [1.07, 1.84, 19.17], [3.18, 0.62, 20.84], [3.18, 3.06, 22.54], [1.06, 1.84, 24.26], [3.18, 0.61, 25.95], [5.29, 4.28, 2.98], [3.18, 5.5, 4.67], [5.29, 6.72, 6.39], [5.29, 4.28, 8.11], [3.17, 5.5, 9.81], [5.29, 6.73, 11.53], [5.29, 4.28, 13.27], [5.3, 4.28, 15.87], [5.3, 6.71, 17.42], [3.17, 5.51, 19.1], [5.3, 4.28, 20.83], [5.3, 6.73, 22.54], [3.18, 5.5, 24.25], [5.29, 4.28, 25.94], [7.41, 0.61, 2.98], [5.29, 1.84, 4.67], [7.41, 3.06, 6.39], [7.4, 0.61, 8.09], [5.29, 1.83, 9.81], [7.41, 3.05, 11.53], [7.4, 0.61, 13.18], [7.45, 0.64, 15.71], [7.4, 3.07, 17.42], [5.3, 1.83, 19.1], [7.42, 0.62, 20.84], [7.42, 3.06, 22.54], [5.3, 1.84, 24.25], [7.41, 0.61, 25.95], [9.52, 4.28, 2.98], [7.41, 5.5, 4.67], [9.52, 6.72, 6.38], [9.52, 4.28, 8.09], [7.41, 5.5, 9.81], [9.52, 6.72, 11.49], [9.52, 4.29, 13.18], [9.53, 4.24, 15.72], [9.53, 6.73, 17.33], [7.42, 5.51, 19.1], [9.53, 4.28, 20.84], [9.53, 6.73, 22.53], [7.41, 5.5, 24.25], [9.53, 4.28, 25.95], [3.18, 3.06, 3.8], [3.17, 0.61, 5.51], [1.06, 1.84, 7.28], [3.17, 3.06, 9.01], [3.15, 0.63, 10.7], [9.53, 6.72, 25.12], [3.25, 3.1, 14.47], [1.06, 1.84, 16.61], [3.18, 0.62, 18.24], [3.22, 3.08, 19.91], [1.06, 1.84, 21.7], [3.18, 0.61, 23.41], [3.18, 3.06, 25.12], [5.29, 6.72, 3.8], [5.29, 4.28, 5.51], [3.18, 5.5, 7.25], [5.29, 6.72, 9.01], [5.29, 4.28, 10.74], [3.17, 5.5, 12.49], [5.3, 6.65, 14.46], [3.18, 5.5, 16.48], [5.3, 6.68, 19.91], [3.18, 5.5, 21.66], [5.3, 4.28, 23.38], [5.3, 6.72, 25.12], [7.41, 3.06, 3.8], [7.41, 0.61, 5.51], [5.29, 1.84, 7.25], [7.41, 3.06, 9.01], [7.44, 0.63, 10.7], [5.29, 1.83, 12.49], [7.35, 3.1, 14.46], [5.3, 1.84, 16.48], [7.42, 0.62, 18.24], [7.37, 3.08, 19.91], [5.3, 1.84, 21.66], [7.41, 0.61, 23.41], [7.41, 3.06, 25.12], [9.53, 6.72, 3.79], [9.52, 4.28, 5.51], [7.4, 5.5, 7.25], [9.52, 6.72, 8.99], [9.52, 4.25, 10.7], [7.41, 5.5, 12.49], [9.53, 6.72, 14.38], [7.41, 5.5, 16.48], [9.53, 4.28, 18.24], [9.53, 6.73, 19.89], [7.41, 5.5, 21.66], [9.53, 4.28, 23.41], [1.06, 1.84, 14.22]], "top_of_the_easiest_route_A": [[3.18, 3.06, 1.29], [3.18, 3.06, 27.63], [5.29, 6.72, 1.29], [5.29, 6.72, 27.63], [7.41, 3.06, 1.29], [7.41, 3.06, 27.63], [9.53, 6.72, 1.29], [9.53, 6.72, 27.63], [3.18, 0.61, 0.0], [1.06, 1.83, 1.96], [1.06, 1.83, 26.96], [5.29, 4.28, 0.0], [3.18, 5.5, 1.96], [3.18, 5.5, 26.96], [7.41, 0.61, 0.0], [5.29, 1.83, 1.96], [5.29, 1.83, 26.96], [9.53, 4.28, 0.0], [7.41, 5.5, 1.96], [7.41, 5.5, 26.96], [3.18, 0.61, 2.98], [1.06, 1.83, 4.67], [3.18, 3.06, 6.38], [3.18, 0.62, 8.09], [1.06, 1.83, 9.81], [3.16, 3.06, 11.49], [3.25, 0.77, 13.18], [3.2, 0.57, 15.69], [3.18, 3.06, 17.35], [1.07, 1.84, 19.09], [3.18, 0.61, 20.82], [3.18, 3.06, 22.52], [1.06, 1.83, 24.24], [3.18, 0.61, 25.94], [5.29, 4.28, 2.98], [3.18, 5.5, 4.67], [5.29, 6.72, 6.39], [5.29, 4.28, 8.09], [3.18, 5.5, 9.81], [5.29, 6.73, 11.55], [5.19, 4.14, 13.18], [5.35, 4.28, 15.69], [5.28, 6.73, 17.42], [3.18, 5.49, 19.09], [5.29, 4.28, 20.82], [5.29, 6.72, 22.53], [3.18, 5.5, 24.24], [5.29, 4.28, 25.94], [7.41, 0.61, 2.98], [5.29, 1.83, 4.67], [7.41, 3.06, 6.39], [7.41, 0.61, 8.1], [5.29, 1.84, 9.8], [7.42, 3.06, 11.51], [7.4, 0.62, 13.23], [7.36, 0.64, 15.72], [7.42, 3.06, 17.42], [5.29, 1.84, 19.09], [7.41, 0.61, 20.82], [7.41, 3.06, 22.53], [5.29, 1.83, 24.25], [7.41, 0.61, 25.94], [9.52, 4.28, 2.97], [7.41, 5.5, 4.67], [9.53, 6.72, 6.39], [9.53, 4.28, 8.09], [7.41, 5.5, 9.81], [9.53, 6.71, 11.51], [9.5, 4.3, 13.18], [9.5, 4.29, 15.72], [9.54, 6.71, 17.42], [7.41, 5.5, 19.12], [9.53, 4.28, 20.82], [9.53, 6.72, 22.53], [7.41, 5.5, 24.25], [9.53, 4.28, 25.94], [3.18, 3.06, 3.79], [3.18, 0.61, 5.5], [1.06, 1.83, 7.25], [3.18, 3.06, 8.99], [3.18, 0.58, 10.7], [1.07, 1.84, 12.52], [1.07, 1.81, 16.32], [3.18, 0.61, 18.21], [3.18, 3.06, 19.91], [1.06, 1.84, 21.67], [3.18, 0.61, 23.41], [3.18, 3.06, 25.12], [5.29, 6.72, 3.79], [5.29, 4.28, 5.5], [3.18, 5.5, 7.25], [5.3, 6.72, 9.01], [5.33, 4.3, 10.7], [3.17, 5.49, 12.52], [6.55, 5.99, 13.89], [3.2, 5.5, 16.32], [5.29, 4.28, 18.21], [5.29, 6.72, 19.92], [3.18, 5.5, 21.67], [5.29, 4.28, 23.41], [5.29, 6.72, 25.13], [7.41, 3.06, 3.79], [7.41, 0.61, 5.51], [5.3, 1.83, 7.24], [7.41, 3.06, 8.99], [7.41, 0.62, 10.72], [5.36, 1.8, 12.42], [7.45, 3.05, 14.4], [5.28, 1.84, 16.38], [7.41, 0.61, 18.22], [7.41, 3.06, 19.93], [5.29, 1.84, 21.67], [7.41, 0.61, 23.42], [7.41, 3.06, 25.13], [9.53, 6.72, 3.79], [9.53, 4.28, 5.5], [7.41, 5.5, 7.27], [9.53, 6.72, 8.99], [9.51, 4.29, 10.7], [9.56, 6.7, 14.4], [7.42, 5.5, 16.5], [9.53, 4.28, 18.22], [9.53, 6.72, 19.93], [7.41, 5.5, 21.68], [9.53, 4.28, 23.42], [9.53, 6.72, 25.13], [3.13, 3.07, 14.45]]}, "run_times": ["search for forms and paths on the learned potential PET-MAD, 2 runs (127 atoms): 4 to 767 s each on 16 vCPUs (AMD EPYC).", "force constants on the learned potential PET-MAD, from which DFT's optimiser starts, 9 runs (127 atoms): 28 to 82 s each on 8 vCPUs (AMD EPYC, Intel Xeon).", "r²SCAN relaxations of forms, paths and saddles in the DFT code, 10 runs (127 atoms): 18 to 118 s each on one H100.", "search for forms and paths on the learned potential PET-MAD, 9 runs (127 atoms): 3 to 202 s each on 8 vCPUs (AMD EPYC, Intel Xeon).", "r²SCAN single point, with a search for lower electronic states, in the DFT code, 15 runs (127 to 432 atoms): 40 to 339 s each on one H100.", "PBEsol stresses of the perfect crystal, for its lattice, in the DFT code (2 atoms): 8 s on 16 vCPUs (AMD EPYC).", "PBEsol single point, with a search for lower electronic states, in the DFT code, 6 runs (127 to 128 atoms): 21 to 31 s each on one H100.", "RPBE stresses of the perfect crystal, for its lattice, in the DFT code (2 atoms): 8 s on 16 vCPUs (AMD EPYC).", "RPBE single point, with a search for lower electronic states, in the DFT code, 6 runs (127 to 128 atoms): 20 to 42 s each on one H100.", "r²SCAN single point, with a search for lower electronic states, in the DFT code (128 atoms): 44 s on one H200.", "r²SCAN relaxations of forms, paths and saddles in the DFT code, 6 runs (127 atoms): 528 to 1,728 s each on 16 vCPUs (AMD EPYC 9755, Intel Xeon 6975P-C).", "r²SCAN single point, with a search for lower electronic states, in the DFT code (128 atoms): 322 s on 16 vCPUs (AMD EPYC).", "r²SCAN relaxation (127 atoms): 749 s on 8 vCPUs (AMD EPYC 9755).", "r²SCAN relaxation (431 atoms): 61 s on one H100."]}